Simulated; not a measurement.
{"formula": "Y3Pd7", "space_group": "C2/m", "property": "relaxed structure and formation energy", "method": {"name": "r²SCAN", "program": "dft", "known_error": "On alloys and other crystals with few anions or none in our tests, it missed measured formation enthalpies by 0.05 eV per atom and volumes by 1.5% on average."}, "notes": ["A learned potential took the relaxation's first steps, and DFT finished it. No distortion of lower symmetry was looked for, except any that an order of spins or orbitals brings, so the crystal may be unstable against one.", "The hull is built from a list of measured and predicted phases of these elements, in the same method. Most of those were relaxed by a learned potential and then loosely by DFT, which in a few left the potential's cell as it was.", "In our tests the cohesive energies of 22 transition metals missed by 0.4 eV per atom on average, and a compound carries its elements' errors in proportion.", "The states at the Fermi level are averaged over about 0.1 eV.", "A label such as Y1 counts that element's sites, in the structure's order.", "Our list of phases has no other structure of this formula, so none was compared."], "values": {"formation_energy_eV_per_atom": -0.875, "energy_above_hull_meV_per_atom": 27, "cohesive_energy_eV_per_atom": 4.98, "band_gap_eV": 0.0, "states_at_fermi_level_per_eV_per_atom": 0.32, "unenhanced_sommerfeld_coefficient_mJ_per_K2_per_mol_of_atoms": 0.75, "density_g_per_cm3": 9.33, "volume_Å3_per_atom": 18.01, "magnetic_order": "none", "dimensions_of_bonding": 3, "is_polar": false, "nearest_neighbours_Å": {"Y–Pd": 2.79}, "neighbours": {"Y1": "12 Pd at 2.91 to 2.95 Å [cuboctahedron]", "Y2": "10 Pd at 2.79 to 3.20 Å and 2 Y at 3.45 Å", "Pd1": "4 Y (2 at 2.79 and 2 at 2.91 Å) and 8 Pd (4 at 2.93 and 4 at 2.94 Å) [cuboctahedron]", "Pd2": "5 Y at 2.82 to 3.00 Å and 7 Pd at 2.93 to 3.19 Å [cuboctahedron]", "Pd3": "5 Y (2 at 2.89, 2 at 2.95 and 1 at 3.20 Å) and 7 Pd at 2.90 to 2.95 Å [cuboctahedron]", "Pd4": "4 Y (2 at 2.84 and 2 at 2.93 Å) and 8 Pd at 2.90 to 3.06 Å [cuboctahedron]"}, "lowest_mixture_of_other_formulas": [{"formula": "YPd3", "space_group": "Pm-3m", "share_of_atoms": 0.6, "formation_energy_eV_per_atom": -0.883, "structure_is_from": "the Materials Project"}, {"formula": "Y3Pd5", "space_group": "Cmcm", "share_of_atoms": 0.4, "formation_energy_eV_per_atom": -0.93, "structure_is_from": "Alexandria"}], "energy_above_that_mixture_meV_per_atom": 27}, "structure": {"cell": {"a": 15.33, "b": 4.178, "c": 5.811, "beta": 104.52}, "sites": [["Y", "2a", 0, 0, 0], ["Y", "4i", 0.1879, 0, 0.6346], ["Pd", "2c", 0, 0, 0.5], ["Pd", "4i", 0.1983, 0, 0.1264], ["Pd", "4i", 0.4001, 0, 0.6823], ["Pd", "4i", 0.4021, 0, 0.1849]], "relaxed_in": "r²SCAN", "before_relaxation": {"source": "a calculated one from the Alexandria database", "space_group": "C2/m", "cell": {"a": 15.395, "b": 4.241, "c": 5.851, "beta": 104.63}, "sites": [["Y", "2a", 0, 0, 0], ["Y", "4i", 0.1885, 0, 0.634], ["Pd", "2c", 0, 0, 0.5], ["Pd", "4i", 0.1986, 0, 0.126], ["Pd", "4i", 0.3998, 0, 0.6821], ["Pd", "4i", 0.4015, 0, 0.1842]]}}, "notes_on_the_results": {"notes": ["The formation energy is relative to hcp Y (ferromagnetic in r²SCAN, unlike the real metal; the moments lower it by about 40 meV per atom) and fcc Pd (ferromagnetic in r²SCAN, unlike the real metal; the moments lower it by about 10 meV per atom).", "The relaxed crystal is itself among the listed phases, one from Alexandria.", "No lower state came from starting with parallel spins."]}, "run_times": {"relaxation_and_ground_state": ["The learned potential PET-MAD, first guess at the structure, which DFT may not use (10 atoms): 19 s on 4 vCPUs (AMD EPYC).", "r²SCAN single point, 2 runs (10 atoms): 19 s (64 k-points, spin-polarised) and 39 s (200 k-points, light settings) on 4 vCPUs.", "r²SCAN single point, 3 runs (10 atoms): from 13 s to 20 s (both of those: 200 k-points, spin-polarised, light settings) on 16 vCPUs, summing to 51 s.", "r²SCAN relaxation (10 atoms, 225 k-points, 6 steps): 64 s on 16 vCPUs (Intel Xeon).", "r²SCAN single point with band energies (10 atoms, 240 k-points, bands at 372 k-points): 32 s on 16 vCPUs (Intel Xeon).", "Together these used 44 vCPU-minutes."]}}